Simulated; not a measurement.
{"formula": "YCoSi2", "space_group": "Cmcm", "property": "phonon spectrum", "method": {"name": "harmonic phonons by finite displacements in r²SCAN", "program": "The DFT code for the forces and phonopy 4.13 for the interpolation, with our own scripts for the force constants and sums", "known_error": "In our tests on crystals that r²SCAN makes metals without moments, the entropy at 298 K was typically 2% from the measured one and at worst 13% too low (13 crystals), the highest optical frequency at Γ, without any longitudinal shift, typically 4% and at worst 14% (14), and the zone's boundary wasn't tested."}, "notes": ["The force constants are from frozen waves at 12 distinct wavevectors, on a superlattice that is at least 11 Å across.", "The electrons are smeared by 0.15 eV, which weakens any anomaly that comes from the Fermi surface.", "The sums over the modes are given whether or not the crystal survives to each temperature, and leave out anharmonicity, thermal expansion and the electrons' part.", "The k-points can move a metal's low modes far: in our tests a denser mesh raised one by half in one metal, and made a large imaginary one real in another.", "An instability that the Fermi surface causes between the calculated wavevectors could be missed, as could a weak one to a uniform strain.", "The Debye temperature is that of a Debye spectrum with the same mean frequency, and can lie far from the usual one, which rests on the sound waves.", "The dispersion's lines are in the reciprocal axes of the conventional cell, and run from Γ up to the wave that doubles the primitive cell. A point with * is interpolated, which is least sure for the lowest branches, and can make a real mode imaginary.", "Wavevectors q are in the reciprocal axes of the conventional cell. After ≡ comes the shortest equivalent one."], "values": {"has_imaginary_modes": false, "highest_frequency_cm-1": 430, "optical_frequencies_at_gamma_cm-1": [93, 109, 120, 135, 138, 140, 151, 173, 234, 235, 248, 250, 304, 311, 322, 337, 350, 370, 375, 381, 430], "frequencies_at_zone_boundary_cm-1": {"q = (1, 0, 0) ≡ (0, 1, 0)": [64, 70, 80, 87, 97, 106, 115, 131, 145, 159, 186, 187, 233, 237, 252, 311, 321, 338, 339, 350, 371, 374, 377, 422], "q = (1/2, 1/2, 1/2)": [86, 86, 131, 131, 146, 146, 160, 160, 170, 170, 234, 234, 242, 242, 283, 283, 298, 298, 328, 328, 334, 334, 404, 404], "q = (0, 0, 1/2)": [91, 91, 139, 139, 145, 145, 151, 151, 156, 156, 224, 224, 227, 227, 309, 309, 321, 321, 334, 334, 343, 343, 403, 403], "q = (1, 0, 1/2) ≡ (0, 1, 1/2)": [92, 92, 135, 135, 143, 143, 153, 153, 155, 155, 229, 229, 240, 240, 300, 300, 322, 322, 335, 335, 341, 341, 405, 405], "q = (1/2, 1/2, 0)": [95, 103, 116, 132, 135, 151, 154, 155, 155, 168, 215, 216, 225, 230, 241, 299, 305, 326, 336, 360, 361, 370, 372, 422]}, "dispersion_cm-1": {"(ζ, 0, 0)": {"ζ = 0": [0, 0, 0, 93, 109, 120, 135, 138, 140, 151, 173, 234, 235, 248, 250, 304, 311, 322, 337, 350, 370, 375, 381, 430], "ζ = 1/4*": [65, 69, 103, 111, 131, 139, 144, 151, 153, 166, 166, 227, 228, 232, 252, 301, 313, 332, 332, 343, 370, 375, 378, 426], "ζ = 1/2": [95, 104, 115, 132, 135, 153, 153, 154, 156, 170, 215, 216, 227, 229, 241, 298, 306, 326, 337, 360, 361, 371, 372, 422], "ζ = 3/4*": [89, 92, 95, 95, 117, 139, 140, 160, 161, 166, 179, 199, 228, 229, 247, 298, 327, 328, 343, 347, 371, 372, 373, 421], "ζ = 1": [64, 70, 80, 87, 97, 106, 115, 131, 145, 159, 186, 187, 233, 237, 252, 311, 321, 338, 339, 350, 371, 374, 377, 422]}, "(0, ζ, 0)": {"ζ = 0": [0, 0, 0, 93, 109, 120, 135, 138, 140, 151, 173, 234, 235, 248, 250, 304, 311, 322, 337, 350, 370, 375, 381, 430], "ζ = 1/4*": [19, 20, 34, 92, 108, 116, 126, 140, 147, 150, 174, 234, 236, 240, 250, 310, 311, 322, 337, 350, 370, 375, 381, 428], "ζ = 1/2": [37, 40, 67, 91, 106, 106, 113, 143, 147, 154, 176, 222, 234, 236, 251, 311, 320, 325, 337, 350, 371, 374, 380, 425], "ζ = 3/4*": [54, 58, 87, 96, 97, 98, 106, 140, 145, 158, 179, 201, 233, 237, 251, 311, 321, 335, 338, 350, 371, 374, 378, 423], "ζ = 1": [64, 70, 80, 87, 97, 106, 115, 131, 145, 159, 186, 187, 233, 237, 252, 311, 321, 338, 339, 350, 371, 374, 377, 422]}, "(0, 0, ζ)": {"ζ = 0": [0, 0, 0, 93, 109, 120, 135, 138, 140, 151, 173, 234, 235, 248, 250, 304, 311, 322, 337, 350, 370, 375, 381, 430], "ζ = 1/8*": [34, 46, 67, 92, 124, 126, 134, 134, 139, 161, 173, 230, 231, 248, 251, 309, 312, 318, 340, 350, 363, 370, 385, 429], "ζ = 1/4*": [62, 86, 92, 123, 133, 135, 140, 144, 153, 168, 176, 220, 223, 242, 266, 311, 316, 318, 343, 349, 349, 360, 389, 425], "ζ = 3/8*": [81, 93, 119, 138, 139, 147, 152, 152, 153, 166, 205, 220, 221, 235, 290, 310, 322, 324, 331, 343, 344, 350, 394, 415], "ζ = 1/2": [91, 91, 139, 139, 145, 145, 151, 151, 156, 156, 224, 224, 227, 227, 309, 309, 321, 321, 334, 334, 343, 343, 403, 403]}}, "density_of_states": {"bin_width_cm-1": 25, "percent_of_modes": [0, 0, 1, 6, 6, 14, 14, 2, 6, 10, 1, 4, 7, 14, 5, 4, 4, 0]}, "mean_frequency_cm-1": 233, "mean_frequency_by_element_cm-1": {"Y": 147, "Co": 213, "Si": 286}, "debye_temperature_of_the_mean_frequency_K": 446, "widest_gap_cm-1": 0, "zero_point_energy_meV_per_atom": 43.3, "vibrational_free_energy_meV_per_atom": {"50 K": 43, "100 K": 41, "200 K": 28, "298 K": 5, "600 K": -105, "1000 K": -310}, "vibrational_entropy_J_per_K_mol_atoms": {"50 K": 1.6, "100 K": 6.9, "200 K": 17.9, "298 K": 26.2, "600 K": 42.6, "1000 K": 55.1}, "isochoric_heat_capacity_J_per_K_mol_atoms": {"50 K": 4.2, "100 K": 11.7, "200 K": 19.5, "298 K": 22.2, "600 K": 24.2, "1000 K": 24.7}, "isochoric_specific_heat_at_298_K_J_per_g_K": 0.435, "mean_on_site_force_constant_N_per_m": {"Y": 122, "Co": 191, "Si": 148}, "rms_displacement_along_one_axis_at_298_K_Å": {"Y": 0.072, "Co": 0.077, "Si": 0.081}, "rms_displacement_along_one_axis_at_0_K_Å": {"Y": 0.038, "Co": 0.041, "Si": 0.05}, "rms_displacement_by_axis_at_298_K_Å": {"Y": {"a": 0.071, "b": 0.073, "c": 0.072}, "Co": {"a": 0.08, "b": 0.075, "c": 0.076}, "Si": {"a": 0.09, "b": 0.073, "c": 0.079}}}, "structure": {"cell": {"a": 4.024, "b": 16.178, "c": 3.958}, "sites": [["Y", "4c", 0, 0.1085, 0.25], ["Co", "4c", 0, 0.3205, 0.25], ["Si", "4c", 0, 0.4567, 0.25], ["Si", "4c", 0, 0.7501, 0.25]], "relaxed_in": "r²SCAN", "starting_structure": "a calculated one from the Materials Project"}, "ground_state": {"method": "r²SCAN", "program": "dft", "energy_above_hull_meV_per_atom": 0, "magnetic_order": "none"}, "notes_on_the_results": {"notes": ["The zone's boundary is listed only where a wave doubles the cell. The softest mode there has 42% of its kinetic energy on Co, 32% on Y and 26% on Si, and moves the atoms mostly along a.", "The spectrum has no gap wider than 6 cm⁻¹."]}, "run_times": {"this_property": ["r²SCAN single point (8 atoms, 768 k-points): 26 s on 4 vCPUs (AMD EPYC).", "r²SCAN single point, 73 runs: from 20 s (8 atoms, 768 k-points) to 2.0 min (32 atoms, 192 k-points) on 16 vCPUs (AMD EPYC), summing to 77 min.", "phonopy, phonon spectrum and thermal properties from given force constants (8 atoms): 2 s on 4 vCPUs (AMD EPYC).", "phonopy, phonon density of states from given force constants (8 atoms): 2 s on 4 vCPUs (AMD EPYC).", "phonopy, phonon dispersion from given force constants (8 atoms): 2 s on 4 vCPUs (AMD EPYC).", "Together these used 21 vCPU-hours."]}}